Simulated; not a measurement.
{"formula": "MgSn2O3", "space_group": "Pnma", "property": "lattice thermal conductivity", "of": {"temperature_K": 600}, "method": {"name": "the phonons' Boltzmann equation with three-phonon, four-phonon and isotope scattering, and wave-like tunnelling between branches, on forces from r²SCAN", "program": "The DFT code, phono3py 4.13 and FourPhonon 1.3, with our own scripts for the force constants", "known_error": "In our test of r²SCAN near 300 K on 7 crystals with such strongly damped phonons, it was typically a factor of 1.4 from the measured value, and mostly too low."}, "notes": ["The crystal is taken as perfectly ordered, and any mixing of its elements on one kind of site, as in a solid solution, would usually lower the conductivity, and greatly if their masses differ widely.", "The conductivity is a mean over directions, for the perfect lattice as it is at 0 K, whether or not that survives to this temperature.", "The force constants were fitted to the forces in 58 randomly displaced supercells, with Born charges found by perturbation theory with r²SCAN.", "The strongest bonds set the cubic forces' share, which says little of a loosely held atom.", "The carriers' medians are weighted by the heat that each mode carries, and that of the free path needn't be the product of the other two. These medians follow whichever modes still carry the heat, so more scattering can raise them.", "The carriers' speed along a direction is only its part that way, and the figures that name no direction are of the mean.", "Branches are counted from the lowest at each wavevector.", "The phonons' mesh has 273 wavevectors, and a listed mode's share of the heat is that of all its equivalent wavevectors together. The modes nearest Γ also stand for the longer waves that the mesh misses, so their shares, and those of the lowest frequencies, depend on the mesh. The four-phonon rates are sampled at random, so the lifetime and share of a mode that is scattered mostly that way can be far off.", "Tunnelling between branches is in the conductivity, and is left out of the shares of the heat and of the medians.", "The grains' walls are taken to scatter every phonon. The values by axis within one grain have the bulk crystal's tunnelling.", "An element's sites are numbered in the order in which the structure lists them.", "Wavevectors q are in the reciprocal axes of the conventional cell.", "The values leave out spin–orbit coupling.", "The remaining notes are on the crystal's structure and ground state.", "The gap in r²SCAN is typically 20 to 30% too narrow, by our tests."], "caution": "Some of these results are doubtful; see the notes after them.", "values": {"conductivity_W_per_m_K": 2.1, "conductivity_by_axis_W_per_m_K": {"a": 1.5, "b": 3.0, "c": 1.6}, "isotopically_pure_conductivity_W_per_m_K": 2.1, "conductivity_in_100_nm_grains_W_per_m_K": 1.7, "conductivity_by_axis_within_one_100_nm_grain_W_per_m_K": {"a": 1.2, "b": 2.6, "c": 1.4}, "frequency_below_which_heat_is_carried_in_100_nm_grains_cm-1": {"50%": 62, "90%": 153}, "percent_of_heat_by_the_lowest_three_branches_in_100_nm_grains": 44, "lattice_thermal_diffusivity_mm2_per_s": 0.82, "isochoric_heat_capacity_MJ_per_m3_K": 2.51, "heat_carriers": {"median_free_path_nm": 9.7, "median_speed_km_per_s": 2.1, "median_lifetime_ps": 4.4, "percent_of_heat_capacity_that_carries_half_the_heat": 1.2}, "heat_carriers_along_the_best_direction": {"median_speed_km_per_s": 1.8, "median_lifetime_ps": 3.1, "percent_of_heat_capacity_that_carries_half_the_heat": 1.6}, "heat_carriers_along_the_worst_direction": {"median_speed_km_per_s": 1.6, "median_lifetime_ps": 6.5, "percent_of_heat_capacity_that_carries_half_the_heat": 0.3}, "frequency_below_which_heat_is_carried_cm-1": {"50%": 51, "90%": 135}, "percent_of_heat_by_frequency_cm-1": {"0 to 50": 49, "50 to 100": 34, "100 to 150": 9, "150 to 200": 1, "200 to 250": 1, "250 to 300": 1, "300 to 350": 1, "over 350": 4}, "percent_of_heat_by_branch": {"1": 16, "2": 23, "3": 13, "4": 7, "5": 8, "6": 3, "7 to 72": 29}, "modes_that_carry_the_most_heat": [{"branch": 2, "at": "q = (0, 0, 1/3)", "equivalent_wavevectors": 2, "frequency_cm-1": 23, "speed_km_per_s": 3.3, "lifetime_ps": 35, "percent_of_heat": 3.8}, {"branch": 2, "at": "q = (0, 1/13, 0)", "equivalent_wavevectors": 2, "frequency_cm-1": 24, "speed_km_per_s": 3.3, "lifetime_ps": 35, "percent_of_heat": 3.8}, {"branch": 2, "at": "q = (1/7, 0, 0)", "equivalent_wavevectors": 2, "frequency_cm-1": 21, "speed_km_per_s": 2.8, "lifetime_ps": 43, "percent_of_heat": 3.4}, {"branch": 3, "at": "q = (0, 1/13, 0)", "equivalent_wavevectors": 2, "frequency_cm-1": 32, "speed_km_per_s": 4.2, "lifetime_ps": 18, "percent_of_heat": 3.1}, {"branch": 2, "at": "q = (1/7, 0, 1/3)", "equivalent_wavevectors": 4, "frequency_cm-1": 31, "speed_km_per_s": 2.9, "lifetime_ps": 20, "percent_of_heat": 2.9}, {"branch": 5, "at": "q = (0, 1/13, 1/3)", "equivalent_wavevectors": 4, "frequency_cm-1": 50, "speed_km_per_s": 4.4, "lifetime_ps": 8.8, "percent_of_heat": 2.8}, {"branch": 1, "at": "q = (0, 1/13, 0)", "equivalent_wavevectors": 2, "frequency_cm-1": 20, "speed_km_per_s": 2.7, "lifetime_ps": 36, "percent_of_heat": 2.5}, {"branch": 1, "at": "q = (1/7, 0, 1/3)", "equivalent_wavevectors": 4, "frequency_cm-1": 21, "speed_km_per_s": 2.1, "lifetime_ps": 33, "percent_of_heat": 2.5}], "heat_capacity_weighted_anharmonic_linewidth_percent_of_frequency": 7.1, "cubic_forces_at_classical_thermal_displacements_percent_of_harmonic": 25, "four_phonon_percent_of_heat_carrying_phonons_scattering": 19, "tunnelling_percent_of_conductivity": 25}, "structure": {"cell": {"a": 6.298, "b": 3.62, "c": 16.485}, "sites": [["Mg", "4c", 0.2205, 0.25, 0.1681], ["Sn", "4c", 0.2677, 0.25, 0.5037], ["Sn", "4c", 0.3571, 0.25, 0.8326], ["O", "4c", 0.0409, 0.25, 0.2675], ["O", "4c", 0.088, 0.25, 0.0513], ["O", "4c", 0.1771, 0.25, 0.6346]], "relaxed_in": "r²SCAN", "starting_structure": "a calculated one from the Open Quantum Materials Database"}, "ground_state": {"method": "r²SCAN", "program": "dft", "energy_above_hull_meV_per_atom": 101, "magnetic_order": "none"}, "notes_on_the_results": {"notes": ["The conductivity would be 20% higher without four-phonon scattering, and 1% lower in the relaxation-time approximation.", "Our own correction for the longest sound waves, which phono3py's mesh samples poorly, gives 11% of the conductivity.", "Tunnelling isn't calculated again for the mean values without four-phonon scattering, with one isotope of each element and in grains, but is held at 0.51 W/(m K).", "By the fitted force constants, the lowest optical mode at Γ is 41 cm⁻¹, moving the atoms mostly along a, with 85% of its kinetic energy on Sn (65% on Sn1 and 20% on Sn2); and the lowest mode of the waves that double the cell, at q = (0, 0, 1/2), is 26 cm⁻¹, moving the atoms mostly along a, with 78% of its kinetic energy on Sn (41% on Sn1 and 37% on Sn2) and 14% on O. Under 40 cm⁻¹ the fit can be off by tens of cm⁻¹, and can hide a weak instability.", "At 600 K its phonons are strongly damped. Heat then also shifts their frequencies, which is left out, and can change the value by a third or more.", "A separate calculation of its harmonic spectrum, by frozen waves, found no imaginary mode at its own wavevectors."]}, "run_times": {"this_property": ["Drawing of randomly displaced supercells: 2 s on 4 vCPUs (Intel Xeon).", "r²SCAN single point, 62 runs: from 12 s (72 atoms, 5 k-points) to 76 s (120 atoms, 12 k-points) on 16 vCPUs (AMD EPYC), summing to 29 min.", "r²SCAN DFPT permittivity and Born charges with their ground state (24 atoms, 48 k-points, 108-point k-mesh for the density and further k-points of its own for the field's response): 3.6 min on 4 vCPUs (AMD EPYC 9R05).", "phono3py and FourPhonon, phonon Boltzmann transport with three-phonon scattering and randomly sampled four-phonon processes, after a fit of force constants to given forces (24 atoms, 273 three-phonon q-points): 4.1 min on 16 vCPUs (AMD EPYC).", "Together these used 9.1 vCPU-hours."]}}